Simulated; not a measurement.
{"formula": "NdCuW2O8", "space_group": "P-1", "property": "phonon spectrum", "method": {"name": "harmonic phonons by finite displacements in r²SCAN", "program": "Our DFT code for the forces and phonopy 4.13 for the interpolation, with our own scripts for the force constants and sums", "known_error": "In our tests of r²SCAN, 11 of 136 crystals with a measured structure had an imaginary mode, and in 7 crystals whose lowest mode was at 20i to 73i cm⁻¹, VASP's lay within 9 cm⁻¹ of it."}, "notes": ["The force constants are from frozen waves at 12 distinct wavevectors, on a superlattice that is at least 12 Å across.", "The LO–TO splitting is from Born charges and ε∞ found by perturbation theory in our DFT code with r²SCAN.", "The optical frequencies at Γ are without the shift of the longitudinal modes.", "The zone's boundary is listed only where a wave doubles the cell.", "The dispersion's lines are in the reciprocal axes of the conventional cell, and run from Γ up to the wave that doubles the primitive cell. A point with * is interpolated, which is least sure for the lowest branches, and can make a real mode imaginary. At ζ = 0 the longitudinal modes have their shift for that direction.", "A negative frequency is an imaginary one.", "Wavevectors q are in the reciprocal axes of the conventional cell.", "Our tests of these vibrations against measurement had no crystal with a partly filled 4f shell in the core.", "The values leave out spin–orbit coupling.", "The remaining notes are on the crystal's structure and ground state.", "Nd is calculated as trivalent, with its 4f electrons held in the core, so their moment and levels are left out. Its PAW file is pslibrary's, regenerated with an added f projector that was set by agreement with VASP.", "r²SCAN binds monovalent Cu in oxides too weakly against divalent Cu and the metal, by about 0.1 eV for each Cu atom in our test against measurement. So it makes Cu₂O unstable against CuO and Cu, though the real one is stable.", "r²SCAN puts Cu's and Ag's filled d levels too high, so such a compound's gap is typically 0.8 to 1.5 eV too narrow, and can close.", "The ground state's values with spin–orbit coupling are our DFT code's without it, plus the changes that VASP finds in r²SCAN, since our DFT code can't add it with our PAW files that hold 4f electrons in the core."], "caution": "Some of these results are doubtful; see the notes after them.", "structure": {"cell": {"a": 4.984, "b": 6.048, "c": 6.256, "alpha": 109.22, "beta": 92.51, "gamma": 111.18}, "sites": [["Nd", "1a", 0, 0, 0], ["Cu", "1f", 0.5, 0, 0.5], ["W", "2i", 0.2435, 0.4772, 0.6652], ["O", "2i", 0.0266, 0.6879, 0.66], ["O", "2i", 0.0126, 0.2579, 0.7756], ["O", "2i", 0.4641, 0.2976, 0.5224], ["O", "2i", 0.5068, 0.2759, 0.0836]], "relaxed_in": "r²SCAN", "starting_structure": "a calculated one from the Materials Project"}, "values": {"has_imaginary_modes": true, "most_imaginary_frequency_cm-1": -53, "most_imaginary_at": "q = (1/2, 0, 1/2)", "highest_frequency_cm-1": 923, "optical_frequencies_at_gamma_cm-1": [52, 70, 102, 105, 127, 128, 131, 147, 195, 207, 212, 225, 228, 253, 266, 295, 301, 328, 328, 378, 393, 421, 455, 475, 557, 580, 674, 749, 785, 788, 800, 874, 913], "highest_longitudinal_frequency_at_gamma_cm-1": 921, "frequencies_at_zone_boundary_cm-1": {"q = (1/2, 0, 1/2)": [-53, 44, 63, 91, 94, 100, 107, 117, 121, 143, 170, 182, 192, 205, 230, 256, 263, 264, 294, 301, 349, 358, 372, 377, 475, 479, 502, 547, 612, 645, 749, 788, 791, 850, 886, 901], "q = (1/2, 1/2, 0)": [-47, 54, 69, 83, 85, 106, 111, 127, 139, 141, 174, 195, 197, 209, 234, 259, 266, 282, 292, 310, 323, 335, 387, 388, 405, 477, 515, 549, 645, 661, 773, 789, 791, 810, 883, 903], "q = (0, 1/2, 0)": [-38, 55, 55, 73, 79, 98, 106, 114, 130, 143, 157, 184, 197, 219, 250, 254, 274, 274, 291, 299, 322, 336, 373, 390, 420, 490, 503, 554, 608, 653, 734, 758, 805, 883, 888, 914], "q = (1/2, 1/2, 1/2)": [-35, 52, 56, 64, 94, 100, 104, 131, 149, 153, 173, 189, 200, 219, 227, 240, 258, 275, 286, 312, 331, 338, 366, 393, 420, 437, 501, 554, 617, 687, 775, 789, 797, 804, 877, 916], "q = (1/2, 0, 0)": [-17, 48, 61, 68, 90, 97, 114, 124, 146, 158, 165, 169, 181, 192, 224, 256, 260, 262, 304, 305, 327, 336, 373, 402, 427, 473, 484, 557, 609, 675, 756, 770, 817, 861, 885, 892], "q = (0, 1/2, 1/2)": [14, 46, 54, 62, 89, 92, 102, 118, 133, 138, 147, 195, 200, 217, 221, 253, 276, 282, 292, 311, 327, 357, 368, 377, 412, 433, 489, 559, 619, 679, 733, 785, 799, 867, 880, 911], "q = (0, 0, 1/2)": [21, 38, 65, 70, 73, 89, 96, 109, 135, 139, 153, 202, 206, 221, 225, 237, 245, 279, 296, 304, 322, 357, 364, 394, 450, 472, 534, 552, 612, 645, 778, 786, 803, 806, 907, 919]}, "dispersion_cm-1": {"(ζ, 0, 0)": {"ζ = 0": [0, 0, 0, 53, 75, 101, 105, 128, 128, 147, 147, 195, 212, 217, 225, 239, 253, 267, 301, 317, 329, 365, 378, 400, 422, 473, 475, 557, 616, 674, 751, 785, 800, 870, 874, 913], "ζ = 1/4": [16, 35, 47, 58, 85, 101, 110, 124, 132, 139, 162, 182, 191, 210, 231, 247, 257, 264, 299, 318, 334, 344, 380, 400, 424, 472, 480, 556, 614, 675, 753, 783, 798, 868, 881, 903], "ζ = 1/2": [-17, 48, 61, 68, 90, 97, 114, 124, 146, 158, 165, 169, 181, 192, 224, 256, 260, 262, 304, 305, 327, 336, 373, 402, 427, 473, 484, 557, 609, 675, 756, 770, 817, 861, 885, 892]}, "(0, ζ, 0)": {"ζ = 0": [0, 0, 0, 52, 71, 101, 105, 128, 130, 147, 158, 198, 209, 212, 225, 240, 253, 269, 295, 301, 329, 337, 378, 393, 446, 460, 475, 557, 588, 674, 752, 785, 800, 871, 893, 913], "ζ = 1/4*": [21, 37, 50, 63, 81, 95, 107, 111, 126, 140, 161, 196, 198, 217, 234, 248, 262, 275, 295, 297, 324, 337, 375, 394, 432, 477, 485, 555, 598, 665, 740, 780, 797, 877, 891, 914], "ζ = 1/2": [-38, 55, 55, 73, 79, 98, 106, 114, 130, 143, 157, 184, 197, 219, 250, 254, 274, 274, 291, 299, 322, 336, 373, 390, 420, 490, 503, 554, 608, 653, 734, 758, 805, 883, 888, 914]}, "(0, 0, ζ)": {"ζ = 0": [0, 0, 0, 52, 80, 102, 105, 128, 130, 142, 147, 199, 212, 219, 225, 230, 253, 270, 301, 303, 329, 330, 378, 393, 440, 475, 493, 557, 607, 674, 777, 785, 800, 812, 913, 913], "ζ = 1/4*": [25, 34, 47, 57, 71, 93, 108, 114, 134, 142, 146, 201, 210, 220, 225, 234, 250, 274, 298, 304, 325, 343, 373, 394, 445, 474, 511, 555, 609, 662, 778, 785, 801, 810, 909, 918], "ζ = 1/2": [21, 38, 65, 70, 73, 89, 96, 109, 135, 139, 153, 202, 206, 221, 225, 237, 245, 279, 296, 304, 322, 357, 364, 394, 450, 472, 534, 552, 612, 645, 778, 786, 803, 806, 907, 919]}}, "density_of_states": {"bin_width_cm-1": 50, "percent_of_modes": [3, 11, 12, 7, 9, 9, 8, 6, 3, 4, 1, 3, 3, 3, 1, 6, 3, 4, 3], "percent_imaginary": 1.8}, "mean_frequency_cm-1": null, "zero_point_energy_meV_per_atom": null, "vibrational_entropy_J_per_K_mol_atoms": null, "isochoric_heat_capacity_J_per_K_mol_atoms": null}, "ground_state": {"method": "r²SCAN", "program": "our DFT code", "energy_above_hull_meV_per_atom": 35, "magnetic_order_without_4f_moments": "none"}, "notes_on_the_results": {"notes": ["There are imaginary modes at 8 of the 12 wavevectors that were calculated. The lowest calculated mode is 53i cm⁻¹ at q = (1/2, 0, 1/2). It has 60% of its kinetic energy on Nd, 22% on O and 16% on W. So the crystal would distort at 0 K, unless zero-point motion prevents it. Heat can make such a structure stable, which harmonic phonons can't show.", "The sums over the modes don't count as values, since they need every mode to be real. With every imaginary mode, which is 1.8% of all, taken as a real one of the same size, the sums over the zone give a mean frequency of 359 cm⁻¹, a zero-point energy of 66.7 meV per atom, and at 298 K an entropy of 23.4 and a heat capacity of 18.9 J/(K·mol of atoms). The lowest gap in the spectrum runs from 539 to 547 cm⁻¹."]}, "run_times": {"this_property": ["Our DFT code, r²SCAN single point, 251 runs: from 9 s (12 atoms, 192 k-points) to 2.4 min (48 atoms, 48 k-points) on 16 vCPUs, summing to 2.7 h.", "Our DFT code, r²SCAN DFPT permittivity and Born charges with their ground state (12 atoms, 120 k-points, 288-point k-mesh for the field's response in a reduced basis, 8×8×8 k-mesh for the sum of the electric susceptibility): 3.9 min on 16 vCPUs (AMD EPYC).", "phonopy, phonon spectrum and thermal properties from given force constants (12 atoms): 8 s on 4 vCPUs (AMD EPYC).", "phonopy, phonon density of states from given force constants (12 atoms): 4 s on 4 vCPUs (AMD EPYC).", "phonopy, phonon dispersion from given force constants (12 atoms): 2 s on 4 vCPUs (AMD EPYC).", "Together these used 45 vCPU-hours."]}}